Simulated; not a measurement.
{"material": "amorphous Ge₀.₉Tb₀.₁O₁.₉₅ on GaN", "family": "amorphous insulators on GaN and silicon carbide", "design": {"channel": "GaN", "host": "Ge", "guest": "Tb", "share": 0.1, "nitrogen": 0}, "what": "one cell of amorphous Ge₀.₉Tb₀.₁O₁.₉₅", "formula": "Tb4Ge34O74", "method": "Quenched from the melt with the learned potential PET-MAD, which also gave the vibrations, and relaxed with its cell in r²SCAN (our DFT code). The gap with vibrations is from one snapshot, so its difference from the gap at rest is noisy. A gap is at Γ. It passes over one filled level for every 20 anions, and up to as many empty ones that are spread over fewer than ten atoms. The optical permittivity is from r²SCAN in VASP.", "check_against_measurements": {"summary": "Barriers for holes were compared with 18 photoemission values from three groups, mostly of simple oxides on GaN. A change of insulator within one group's values was 0.63 eV off, against 1.03 eV for predicting no change, but among the metal oxides alone it was hardly better than predicting no change. Barriers for electrons failed the same check (1.6 eV off, no better than no change), and oxynitrides, the interface's own dipole and the other properties are unchecked.", "properties": {"barrier for holes": {"bar": "missed, with an error in a change of 0.63 eV, where 0.5 was allowed and predicting no change gives 1.03", "least_change_taken_as_resolved": "0.65 eV"}}, "failed": {"barrier for electrons": "an error in a change of 1.63 eV, against a bar of 0.50 and 1.60 for predicting no change"}}, "known_limit": "Against 12 measured cases on GaN and SiC, ten of this method's conduction edges were within about 0.8 eV, as often high as low. MgO's was about 3 eV too low, and that of an oxide of Al and Ti 1.5 eV too high. So a change in the barrier for electrons between insulators was no better than predicting none. Where our DFT code holds a lanthanide's 4f shell in the core, it uses pslibrary's PAW files with an added f projector. That projector was set by agreement with VASP, so a repeat in VASP isn't wholly independent.", "caveats": ["The learned potential treated Tb as Y. DFT has Tb with its 4f shell in the core, so the edges leave out any 4f levels.", "By our own rule, a cell is partly crystallised if its cations' strongest Bragg peak is over half a perfect crystal's. Glassy ones have 0.15 to 0.4 of it, and some lie between.", "The hybrid's gaps of these glasses can miss those of real films by about 2 eV either way. Silica's is 9.9 eV against a measured 8.9 (Afanas'ev and Stesmans, 2000), and MgO's barriers on GaN are 2.3 eV for holes and 0.1 for electrons, against a measured 1.2 and 2.8 (Supardan and colleagues, 2019)."], "quench_ps": 14.1, "partly_crystallised": false, "density_g_cm3": 3.919, "optical_permittivity_zz": 2.677, "gap_ev": {"r2scan": 3.626, "hse06": 4.831, "dielectric_dependent_pbe0": 6.891, "dielectric_dependent_pbe0_with_vibrations": 6.627}, "cations": {"Ge": {"anions_around": 4.088, "median_bond_angstrom": 1.749}, "Tb": {"anions_around": 6.25, "median_bond_angstrom": 2.411}}, "largest_force_left_ev_angstrom": 0.058, "structure_from_learned_potential": {"lattice_angstrom": [[12.238, 0.0, 0.0], [0.0, 12.238, 0.0], [0.0, 0.0, 12.238]], "sites_fractional": [["O", 0.9832, 0.7854, 0.5781], ["O", 0.5818, 0.7879, 0.4398], ["O", 0.5529, 0.9213, 0.7109], ["Ge", 0.5292, 0.3981, 0.4767], ["O", 0.4222, 0.6918, 0.2803], ["Tb", 0.077, 0.805, 0.9651], ["Ge", 0.5153, 0.5871, 0.3003], ["O", 0.9004, 0.0655, 0.9295], ["O", 0.1767, 0.2458, 0.4043], ["O", 0.1194, 0.596, 0.9758], ["O", 0.2959, 0.1195, 0.2426], ["O", 0.9307, 0.4874, 0.8826], ["O", 0.8324, 0.7015, 0.7402], ["O", 0.0023, 0.8092, 0.1463], ["O", 0.9254, 0.9918, 0.498], ["Ge", 0.4406, 0.007, 0.7328], ["Ge", 0.9628, 0.3583, 0.8077], ["Tb", 0.8003, 0.6151, 0.8837], ["O", 0.5437, 0.679, 0.6515], ["Ge", 0.2282, 0.4936, 0.6126], ["O", 0.6928, 0.182, 0.9914], ["Ge", 0.8899, 0.0103, 0.8006], ["Ge", 0.8321, 0.1881, 0.9621], ["Ge", 0.8875, 0.7253, 0.1417], ["O", 0.0556, 0.4466, 0.337], ["O", 0.1561, 0.929, 0.5283], ["O", 0.8827, 0.2192, 0.4876], ["O", 0.2762, 0.5104, 0.0841], ["Ge", 0.3612, 0.1724, 0.1235], ["O", 0.8881, 0.7117, 0.9992], ["O", 0.541, 0.4303, 0.6172], ["O", 0.8932, 0.594, 0.198], ["Ge", 0.2528, 0.8721, 0.1497], ["O", 0.8548, 0.5078, 0.4056], ["O", 0.7232, 0.843, 0.5969], ["O", 0.3535, 0.5522, 0.5817], ["Ge", 0.9496, 0.7711, 0.714], ["O", 0.7754, 0.7958, 0.1962], ["Ge", 0.0533, 0.4719, 0.97], ["O", 0.9007, 0.2175, 0.0809], ["O", 0.4375, 0.5407, 0.7939], ["Ge", 0.2684, 0.8601, 0.5822], ["O", 0.6357, 0.5863, 0.9141], ["O", 0.0528, 0.7054, 0.7936], ["O", 0.1344, 0.9534, 0.1398], ["Ge", 0.9351, 0.4917, 0.2871], ["Ge", 0.1909, 0.6703, 0.7665], ["Ge", 0.475, 0.5525, 0.6579], ["Ge", 0.2735, 0.6361, 0.0094], ["O", 0.4201, 0.6482, 0.9991], ["O", 0.4944, 0.1271, 0.1018], ["O", 0.4842, 0.4817, 0.2123], ["Ge", 0.4993, 0.1414, 0.5367], ["O", 0.7317, 0.0761, 0.5921], ["Ge", 0.9798, 0.3027, 0.1574], ["Ge", 0.5, 0.5554, 0.9225], ["O", 0.3636, 0.8122, 0.4874], ["O", 0.4902, 0.1325, 0.6794], ["O", 0.5482, 0.0122, 0.4989], ["O", 0.6597, 0.6083, 0.2902], ["O", 0.4106, 0.0177, 0.8692], ["O", 0.0833, 0.0464, 0.328], ["O", 0.851, 0.2784, 0.8526], ["O", 0.2025, 0.5293, 0.751], ["Ge", 0.639, 0.7333, 0.5606], ["Ge", 0.0245, 0.8905, 0.4887], ["O", 0.685, 0.9923, 0.115], ["O", 0.4781, 0.4287, 0.9892], ["O", 0.0171, 0.8413, 0.3555], ["O", 0.3538, 0.3108, 0.1516], ["O", 0.7243, 0.6252, 0.5266], ["Tb", 0.0409, 0.3722, 0.502], ["O", 0.3611, 0.1524, 0.4986], ["Ge", 0.0288, 0.9334, 0.242], ["O", 0.2309, 0.7414, 0.6511], ["Ge", 0.6823, 0.961, 0.6666], ["O", 0.0821, 0.3515, 0.8935], ["O", 0.2825, 0.1374, 0.0095], ["Tb", 0.7499, 0.259, 0.3675], ["O", 0.229, 0.3459, 0.5846], ["O", 0.0129, 0.4302, 0.1008], ["O", 0.677, 0.1927, 0.2318], ["O", 0.5164, 0.5439, 0.4372], ["Ge", 0.1643, 0.1542, 0.2877], ["O", 0.5784, 0.2476, 0.4818], ["O", 0.0989, 0.2369, 0.1913], ["Ge", 0.2986, 0.2779, 0.4759], ["O", 0.3254, 0.9588, 0.666], ["Ge", 0.7172, 0.5489, 0.4078], ["O", 0.2154, 0.7458, 0.0885], ["O", 0.3974, 0.3648, 0.422], ["O", 0.9011, 0.998, 0.2127], ["O", 0.2526, 0.7189, 0.8844], ["O", 0.9671, 0.8893, 0.8018], ["Ge", 0.8733, 0.1028, 0.5689], ["Ge", 0.3888, 0.8136, 0.3476], ["Ge", 0.3977, 0.4373, 0.107], ["Ge", 0.7721, 0.9382, 0.2134], ["O", 0.6665, 0.4105, 0.4146], ["Ge", 0.5886, 0.9245, 0.3935], ["O", 0.265, 0.8503, 0.2886], ["O", 0.714, 0.9671, 0.3437], ["O", 0.48, 0.9162, 0.3023], ["O", 0.9358, 0.1013, 0.6991], ["O", 0.1145, 0.5249, 0.5402], ["O", 0.1805, 0.9387, 0.9147], ["Ge", 0.2975, 0.0038, 0.9565], ["O", 0.7542, 0.97, 0.7895], ["O", 0.3543, 0.9315, 0.0713], ["Ge", 0.6357, 0.1284, 0.1137], ["O", 0.9774, 0.3622, 0.6709], ["O", 0.8803, 0.352, 0.2539]]}, "structure_after_r2scan": {"lattice_angstrom": [[12.17, -0.086, 0.35], [-0.086, 11.978, 0.101], [0.35, 0.101, 12.479]], "sites_fractional": [["O", 0.9953, 0.7751, 0.5814], ["O", 0.5887, 0.785, 0.433], ["O", 0.5545, 0.9275, 0.7219], ["Ge", 0.5272, 0.3941, 0.47], ["O", 0.4439, 0.6981, 0.2724], ["Tb", 0.0758, 0.8095, 0.9633], ["Ge", 0.5296, 0.5867, 0.2929], ["O", 0.8925, 0.0604, 0.9238], ["O", 0.1703, 0.249, 0.4059], ["O", 0.1298, 0.5832, 0.9693], ["O", 0.2937, 0.1198, 0.2527], ["O", 0.9353, 0.4884, 0.8845], ["O", 0.8314, 0.7109, 0.7485], ["O", 0.0007, 0.8164, 0.1504], ["O", 0.9271, 0.9817, 0.5232], ["Ge", 0.4354, 0.0063, 0.7348], ["Ge", 0.9622, 0.3607, 0.8014], ["Tb", 0.8022, 0.6184, 0.8914], ["O", 0.5364, 0.6765, 0.6446], ["Ge", 0.2214, 0.4939, 0.61], ["O", 0.693, 0.1891, 0.9988], ["Ge", 0.8931, 0.015, 0.7933], ["Ge", 0.833, 0.187, 0.9639], ["Ge", 0.8859, 0.7286, 0.1466], ["O", 0.0647, 0.45, 0.3256], ["O", 0.1641, 0.9283, 0.523], ["O", 0.8924, 0.2216, 0.4832], ["O", 0.2811, 0.5257, 0.1013], ["Ge", 0.3614, 0.178, 0.1347], ["O", 0.8861, 0.7203, 0.0062], ["O", 0.5366, 0.4233, 0.6074], ["O", 0.8985, 0.5905, 0.1919], ["Ge", 0.2507, 0.8687, 0.1518], ["O", 0.8654, 0.5071, 0.4018], ["O", 0.7189, 0.8422, 0.5899], ["O", 0.3523, 0.5488, 0.5814], ["Ge", 0.9548, 0.7742, 0.7159], ["O", 0.775, 0.7998, 0.2092], ["Ge", 0.0558, 0.4602, 0.9622], ["O", 0.9067, 0.2035, 0.0773], ["O", 0.4346, 0.5247, 0.7893], ["Ge", 0.2708, 0.856, 0.5794], ["O", 0.6335, 0.5815, 0.9002], ["O", 0.0477, 0.7049, 0.8008], ["O", 0.1412, 0.9618, 0.1595], ["Ge", 0.9433, 0.4877, 0.2791], ["Ge", 0.1869, 0.6686, 0.7696], ["Ge", 0.4705, 0.5445, 0.6542], ["Ge", 0.2717, 0.6378, 0.005], ["O", 0.4164, 0.6528, 0.9761], ["O", 0.4938, 0.1277, 0.1135], ["O", 0.5017, 0.4906, 0.1962], ["Ge", 0.4845, 0.1365, 0.5368], ["O", 0.7333, 0.0811, 0.589], ["Ge", 0.979, 0.2899, 0.1559], ["Ge", 0.4965, 0.5497, 0.9106], ["O", 0.3652, 0.8063, 0.4814], ["O", 0.4751, 0.1371, 0.6764], ["O", 0.5417, 0.006, 0.5086], ["O", 0.6759, 0.6023, 0.2867], ["O", 0.4019, 0.0253, 0.8677], ["O", 0.0742, 0.0453, 0.3435], ["O", 0.8497, 0.2806, 0.8558], ["O", 0.1916, 0.5253, 0.7476], ["Ge", 0.6375, 0.7301, 0.5533], ["Ge", 0.0309, 0.8871, 0.4915], ["O", 0.6904, 0.9965, 0.1225], ["O", 0.4679, 0.4264, 0.9873], ["O", 0.0133, 0.8373, 0.3627], ["O", 0.3544, 0.3181, 0.1669], ["O", 0.7231, 0.6194, 0.521], ["Tb", 0.0338, 0.3813, 0.4931], ["O", 0.3478, 0.1452, 0.5002], ["Ge", 0.0263, 0.9342, 0.2521], ["O", 0.2258, 0.7361, 0.6495], ["Ge", 0.6846, 0.9601, 0.6644], ["O", 0.0803, 0.3424, 0.8806], ["O", 0.2879, 0.1497, 0.0218], ["Tb", 0.7453, 0.2393, 0.3754], ["O", 0.2192, 0.3435, 0.5843], ["O", 0.0175, 0.4179, 0.0934], ["O", 0.676, 0.2003, 0.2328], ["O", 0.5166, 0.5401, 0.4266], ["Ge", 0.1591, 0.1534, 0.2959], ["O", 0.57, 0.2403, 0.4754], ["O", 0.0965, 0.2264, 0.1941], ["Ge", 0.2903, 0.2755, 0.4765], ["O", 0.328, 0.948, 0.6673], ["Ge", 0.7262, 0.5436, 0.4041], ["O", 0.2087, 0.7488, 0.0815], ["O", 0.3954, 0.3607, 0.4201], ["O", 0.903, 0.0064, 0.2249], ["O", 0.2461, 0.7265, 0.8799], ["O", 0.9805, 0.8997, 0.7892], ["Ge", 0.8787, 0.1079, 0.5708], ["Ge", 0.3917, 0.8119, 0.3428], ["Ge", 0.3992, 0.4457, 0.1124], ["Ge", 0.7729, 0.9458, 0.2205], ["O", 0.6719, 0.4035, 0.4134], ["Ge", 0.5854, 0.9274, 0.3983], ["O", 0.268, 0.8341, 0.2847], ["O", 0.7105, 0.9845, 0.3476], ["O", 0.481, 0.9263, 0.3086], ["O", 0.9337, 0.1197, 0.6981], ["O", 0.1186, 0.5317, 0.5318], ["O", 0.1734, 0.9561, 0.93], ["Ge", 0.2946, 0.0154, 0.966], ["O", 0.762, 0.9616, 0.7775], ["O", 0.3528, 0.9343, 0.0706], ["Ge", 0.6351, 0.1329, 0.1213], ["O", 0.9711, 0.3745, 0.6672], ["O", 0.8833, 0.3454, 0.2548]]}, "run_times": ["r²SCAN and HSE06 on the channel's crystal in our DFT code (4 atoms): 11 s on 16 vCPUs (Intel Xeon).", "melt, quench and vibrations of the glass with PET-MAD, 6 runs (112 atoms): 1,590 to 2,418 s each on 4 vCPUs (AMD EPYC, Intel Xeon).", "r²SCAN relaxation of the glass in our DFT code, 6 runs (112 atoms): 194 to 438 s each on 16 vCPUs (AMD EPYC, Intel Xeon).", "levels of the glass in our DFT code, once with HSE06 and twice with dielectric-dependent PBE0, 6 runs (112 atoms): 429 to 1,255 s each on 16 vCPUs (AMD EPYC, Intel Xeon).", "melt and quench of the insulator on the channel with PET-MAD, 10 runs (295 atoms): 761 to 1,491 s each on 16 vCPUs (AMD EPYC, Intel Xeon).", "r²SCAN relaxation of the stack in our DFT code, 10 runs (385 atoms): 508 to 1,031 s each on 16 vCPUs (AMD EPYC, Intel Xeon)."]}